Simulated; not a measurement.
{"formula": "K3AgSn3Se8", "space_group": "P4/nbm", "property": "band gap under pressure", "method": {"name": "r²SCAN+rVV10, from cells of slightly less and more volume with the shape and atoms relaxed, at 0 K", "program": "dft", "known_error": "In our tests of r²SCAN on nine mostly stiff crystals without moments, the gap's dE/d ln V was on average 1.0 eV from the measured one and its dE/dP 7 meV per GPa, though a soft crystal's error per GPa can be many times that."}, "notes": ["The slopes leave out spin–orbit coupling, which can change them.", "The remaining notes are on the crystal's structure and ground state.", "r²SCAN+rVV10 puts Cu's and Ag's filled d levels too high, so such a compound's gap is typically 0.6 to 1.1 eV too narrow, and can close."], "caution": "Some of these results are doubtful; see the notes after them.", "values": {"gap_slope_with_pressure_meV_per_GPa": -21.3, "gap_slope_with_log_volume_eV": 0.46, "least_direct_gap_slope_with_log_volume_eV": 0.38, "hydrostatic_bulk_modulus_GPa": 21.7}, "structure": {"origin_choice": 2, "cell": {"a": 8.066, "c": 13.462}, "sites": [["K", "2a", 0.25, 0.25, 0], ["K", "4g", 0.25, 0.25, 0.2707], ["Ag", "2c", 0.75, 0.25, 0], ["Sn", "2d", 0.75, 0.25, 0.5], ["Sn", "4h", 0.75, 0.25, 0.2397], ["Se", "8m", 0.0682, 0.9318, 0.1365], ["Se", "8m", 0.0826, 0.9174, 0.6252]], "relaxed_in": "r²SCAN+rVV10", "starting_structure": "a calculated one from the Materials Project"}, "ground_state": {"method": "r²SCAN+rVV10", "program": "dft", "energy_above_hull_meV_per_atom": 1, "band_gap_eV": 1.46, "band_gap_with_spin_orbit_eV": 1.4, "magnetic_order": "none"}, "notes_on_the_results": {"notes": ["With 2% less and more volume (steps of 0.02 in ln V), and the shape and atoms relaxed, the pressure changes by +0.45 and −0.41 GPa, which is a bulk modulus of 21.7 GPa. Each 1% of volume changes a by 0.42% and c by 0.17%.", "The r²SCAN+rVV10 gap changes by −10 meV when squeezed and by +9 meV when stretched, so dE/d ln V is 0.46 eV and dE/dP is −21.3 meV per GPa.", "The least direct gap changes by −8 meV when squeezed and by +7 meV when stretched, so its dE/d ln V is 0.38 eV and its dE/dP is −17.5 meV per GPa.", "A slope of under 1 eV in the volume is within the method's error, so even its sign is unsure."]}, "run_times": {"this_property": ["r²SCAN+rVV10 relaxation in a fixed cell, 5 runs (30 atoms, 75 k-points): from 18 s (1 step) to 2.1 min (6 steps) on 16 vCPUs (Intel Xeon), summing to 4.3 min.", "r²SCAN+rVV10 single point with band energies, 3 runs (30 atoms, 18 k-points, bands at 23 k-points): 20 to 29 s each on 16 vCPUs (Intel Xeon), summing to 77 s.", "Together these used 90 vCPU-minutes."]}}